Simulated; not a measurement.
{"formula": "SnSe", "space_group": "Pnma", "property": "an insulator's gap by self-consistent GW, with excitons in the screening", "method": {"name": "QSGW with the vertex, starting from the crystal as relaxed in r²SCAN+rVV10", "program": "VASP 6.6.1; our DFT code", "as_run": ["QSGW with the vertex, by VASP on top of our DFT code's G₀W₀, on the structure that r²SCAN+rVV10 relaxed in our DFT code, without spin–orbit coupling or phonons. Starting from HSE06, the levels and orbitals are iterated in both G and the screening, first plainly and then with the attraction between electrons and holes in the screening."], "by_quantity": ["band gap, least direct gap: QSGW with the vertex"], "in_general": "Quasiparticle self-consistent GW, with a vertex that adds the attraction between electrons and holes to its screening, and so removes most of plain QSGW's excess. A like method missed measured gaps by 0.3 eV on average over 101 crystals (Großmann and colleagues, 2025). Spin–orbit coupling and phonons, which both narrow gaps, are left out. Our DFT code calculates the first step and VASP the further cycles. Our own scripts extrapolate the first step in plane waves and k-points, add the cycles' change, corrected for their coarse mesh, and interpolate onto denser bands.", "caveats": ["The vertex's step is from 16 k-points, with 40 filled bands and 15 empty ones. The numerical error is about ±0.13 eV, its largest part from the vertex's bands and cycles."]}, "notes": ["QSGW with the vertex, by VASP on top of our DFT code's G₀W₀, on the structure that r²SCAN+rVV10 relaxed in our DFT code, without spin–orbit coupling or phonons. Starting from HSE06, the levels and orbitals are iterated in both G and the screening, first plainly and then with the attraction between electrons and holes in the screening.", "The attraction between electrons and holes makes the electrons screen more strongly, and that is what narrows the gap.", "Spin–orbit coupling on Sn can narrow the gap by tenths of an eV or more where its p or d states form a band edge, above all a degenerate one."], "structure": {"cell": {"a": 11.528, "b": 4.121, "c": 4.576}, "sites": [["Sn", "4c", 0.1179, 0.25, 0.1161], ["Se", "4c", 0.3536, 0.25, 0.0145]], "relaxed_in": "r²SCAN+rVV10", "starting_structure": "a calculated one from the Materials Project"}, "values": {"band_gap_by_QSGW_with_the_vertex_in_eV": 1.39, "least_direct_gap_by_QSGW_with_the_vertex_in_eV": 1.63}, "notes_on_the_results": {"notes": ["Band gap by QSGW with the vertex: 1.39 eV, indirect, from a point near k = (0, 0, 0.44) to a point near k = (0, 0.33, 0). The least direct gap is 1.63 eV, at a point near k = (0, 0.32, 0). Here k is in the reciprocal axes of the conventional cell.", "Between the two edge states HSE06 gives a gap of 1.04 eV, one step of GW from it gives 1.36, QSGW gives 1.46 and QSGW with the vertex gives 1.39."], "on_the_method": {"uncertainty_of_the_calculation": {"band gap": "0.13 eV"}}}, "run_times": {"this_calculation": ["Our DFT code, G₀W₀@HSE06 quasiparticle energies with their ground state (8 atoms, 30 k-points, 554 bands, 100 eV screening cutoff): 10 min on 16 vCPUs (Intel Xeon).", "Our DFT code, G₀W₀@HSE06 quasiparticle energies with their ground state (8 atoms, 64 k-points, 554 bands, 100 eV screening cutoff): 17 min on 60 vCPUs (AMD EPYC).", "Our DFT code, G₀W₀@r²SCAN quasiparticle energies with their ground state, 3 runs (8 atoms, 4 k-points): from 2.0 min (554 bands, 100 eV screening cutoff) to 11 min (1,122 bands, 165 eV screening cutoff) on 4 vCPUs (Intel Xeon), summing to 16 min.", "Our DFT code, G₀W₀@r²SCAN quasiparticle energies with their ground state (8 atoms, 4 k-points, 2,146 bands, 260 eV screening cutoff): 13 min on 16 vCPUs (Intel Xeon).", "Our DFT code, r²SCAN+rVV10 single point with band energies, 2 runs (8 atoms, 48 k-points): 12 s (bands at 27 k-points) and 13 s (bands at 1 k-point) on 4 vCPUs (Intel Xeon)."]}}